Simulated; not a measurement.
{"formula": "Zr3Rh4In", "space_group": "Pmma", "property": "optical response and colour of a metal", "method": {"name": "r²SCAN", "program": "dft", "known_error": "In our tests on 21 metals, its reflectance near 633 nm missed the measured one by 4 percentage points in the median, but by 19 to 28 in copper, TiN and AuAl₂, and in an earlier test by 38 in VN."}, "notes": ["The spectrum is that of independent particles, without local fields or spin–orbit coupling. The free electrons' damping isn't calculated, but taken as 0.1 eV. The transitions between bands are smeared by 0.1 eV, and their lifetimes, which would smooth peaks and dips, are left out.", "A reflectance is a flat surface's at normal incidence, and the colour is that of its mirror reflection in daylight. They and ε are means over polarisations. The film is free-standing and has that mean ε, and the sunlight is AM1.5G. The sphere is far smaller than the wavelength, and a value for a range is a mean over photon energy. The dip is the lowest clear local minimum from 390 to 750 nm, and its place is only rough.", "The lowest plasmon is taken as the first energy at which ε₁ rises through zero with an ε₂ under 2, or under 5 if that zero is sharp. The strongest peak of energy loss can lie far higher. Over 8 eV ε₁ often grazes zero, so the plasmon can be many eV wide, and another zero could have counted. Its energy hasn't been tested against measurement."], "structure": {"cell": {"a": 9.373, "b": 6.298, "c": 4.707}, "sites": [["Zr", "2a", 0, 0, 0], ["Zr", "2e", 0.25, 0, 0.4831], ["Zr", "2f", 0.25, 0.5, 0.4729], ["Rh", "4h", 0, 0.2421, 0.5], ["Rh", "4k", 0.25, 0.2442, 0.9656], ["In", "2b", 0, 0.5, 0]], "relaxed_in": "r²SCAN", "starting_structure": "a calculated one from the Alexandria database"}, "values": {"unscreened_plasma_energy_of_free_electrons_eV": 3.53, "least_unscreened_plasma_energy_over_polarisations_eV": 2.33, "polarisation_of_plasmon_and_onset": "along a", "lowest_plasmon_eV": 12.58, "interband_onset_eV": null, "reflectance_percent": {"450 nm": 46, "550 nm": 42, "633 nm": 41, "650 nm": 42}, "permittivity_at_633_nm": {"ε1": 5.0, "ε2": 13}, "dip_in_reflectance": {"wavelength_nm": 600, "reflectance_percent": 40}, "interband_ε2": {"0.5 eV": 74, "0.75 eV": 38, "1 eV": 31, "1.25 eV": 25, "1.5 eV": 18, "2 eV": 13, "3 eV": 19, "5 eV": 14}, "colour_CIELAB": {"L*": 71, "a*": 0, "b*": -4, "C*": 4}, "sunlight_absorbed_by_an_opaque_piece_percent": 46, "daylight_through_a_10_nm_film_percent": 31, "width_of_hyperbolic_range_eV": 0.0, "absorption_of_a_small_sphere_in_water_um2_per_um3": {"400 to 700 nm": 11, "700 to 1350 nm": 6.9}, "mean_interband_ε2_from_800_to_2500_nm": 33}, "ground_state": {"method": "r²SCAN", "program": "dft", "energy_above_hull_meV_per_atom": 56, "magnetic_order": "none"}, "notes_on_the_results": {"notes": ["The free electrons' plasma energy is 3.53 eV (4.1 along a, 2.3 along b and 3.9 along c). The plasmon is given for light polarised along a, where the crystal conducts best. That polarisation's ε₁ first rises through zero at 1.76 eV, but with an ε₂ of 12 that is too damped to count as a plasmon. The lowest zero that is sharp, or has little loss, is the plasmon at 12.58 eV.", "Up to 8 eV, the mean ε₂ of the transitions between bands has a local peak of 20 at 3.2 eV. For light polarised along a, the ε₂ of the transitions between bands is already over 1 at 0.3 eV, the lowest energy that is looked at, so no onset is given. A clear window, in which it stays under 1 just above the plasmon, is looked for only where the plasmon lies under 5 eV.", "At 633 nm, by axis, ε is 4.2 + 11i along a, 7.0 + 18i along b and 3.6 + 9.7i along c. Depending on the polarisation, it reflects 38% along a, 48% along b and 37% along c, a contrast of 11 points.", "Between 0.5 and 5 eV, a small sphere of it in water absorbs with its most prominent peak at 1.83 eV, where its cross-section for each volume is 13 μm² per μm³ and ε is 0.52 + 10i for the polarisation that absorbs most. By 5 eV that cross-section has risen further, to 39. The sphere's plasmon needs ε₁ near −3.5 and a small ε₂.", "From 0.36 eV to 1.80 eV, ε₁ is negative for one polarisation and positive for another, and that is the widest of several such stretches. But to count as hyperbolic it has to be larger in size than ε₂ in both, and no such range is 0.05 eV wide. Within that stretch it comes nearest at 0.84 eV, where ε is −26 + 35i along a, 12 + 42i along b and −27 + 35i along c."]}, "run_times": {"this_property": ["r²SCAN single point with independent-particle optics (16 atoms, 210 k-points, 105-point k-mesh for the optics, 272 bands, k·p interpolation between the k-points): 6.6 min on 4 vCPUs (Intel Xeon)."]}}